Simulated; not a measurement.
{"formula": "Rb2CaH4", "space_group": "I4/mmm", "property": "Seebeck coefficient against doping and temperature", "of": {"carriers": "electrons"}, "method": {"name": "Boltzmann equation at a constant relaxation time, on r²SCAN's bands with spin–orbit coupling", "program": "The DFT code and BoltzTraP2 26.3.1", "known_error": "In our only tests with gaps over 1 eV in r²SCAN, on three oxides and TiCoSb, whose gaps reach 2.2 eV, it fell short of all 14 measured coefficients, typically by a third."}, "notes": ["BoltzTraP2 interpolated the bands from 175 k-points that symmetry leaves distinct, and misses further points near the edges by about 1 meV.", "Each mass is that of one parabolic band with as many electrons and the same conductivity or Seebeck coefficient.", "While one sign of carrier conducts, the coefficient depends on how the relaxation time changes with energy, and not on its length. The second set of values has scattering in proportion to the density of states, which in doped crystals missed measurements by more, nearly always falling short, and sometimes had the wrong sign.", "The highest power factor is sought among the dopings of 10¹⁷ to 10²¹ per cm³ that give the coefficient the carriers' own sign, and leave the Fermi level within 0.5 eV of the gap.", "Doping only moves the Fermi level in the static crystal's bands, which is crude at 10²¹ per cm³. Phonon drag and polarons are left out, and whether the crystal can be so doped or so heated isn't calculated.", "The remaining notes are on the crystal's structure and ground state.", "The gap in r²SCAN is typically 20 to 30% too narrow, by our tests."], "caution": "Some of these results are doubtful; see the notes after them.", "structure": {"cell": {"a": 4.481, "c": 14.778}, "sites": [["Rb", "4e", 0, 0, 0.3524], ["Ca", "2a", 0, 0, 0], ["H", "4c", 0, 0.5, 0], ["H", "4e", 0, 0, 0.1558]], "relaxed_in": "r²SCAN", "starting_structure": "a measured one, of the deuterated compound, from the Crystallography Open Database"}, "values": {"net_doping_per_cm3": [1e+18, 1e+19, 1e+20, 1e+21], "seebeck_coefficient_microvolt_per_K": {"300 K": [-610, -412, -214, -50], "600 K": [-675, -477, -279, -101], "900 K": [-719, -520, -323, -137]}, "seebeck_coefficient_with_scattering_by_density_of_states_microvolt_per_K": {"300 K": [-600, -402, -207, -25], "600 K": [-656, -458, -259, -64], "900 K": [-689, -491, -292, -100]}, "seebeck_coefficient_by_axis_microvolt_per_K": {"a": {"300 K": [-610, -412, -214, -50], "600 K": [-675, -477, -279, -101], "900 K": [-718, -520, -323, -137]}, "c": {"300 K": [-589, -391, -196, -53], "600 K": [-668, -470, -274, -117], "900 K": [-731, -533, -337, -168]}}, "conductivity_over_relaxation_time_1e18_per_ohm_m_s": {"300 K": [0.034, 0.34, 3.4, 32], "600 K": [0.033, 0.33, 3.3, 31], "900 K": [0.032, 0.32, 3.2, 30]}, "conductivity_over_relaxation_time_by_axis_1e18_per_ohm_m_s": {"a": {"300 K": [0.051, 0.51, 5.1, 48], "600 K": [0.049, 0.49, 4.9, 46], "900 K": [0.047, 0.47, 4.7, 44]}, "c": {"300 K": [0.0018, 0.018, 0.17, 1.3], "600 K": [0.0015, 0.015, 0.15, 1.4], "900 K": [0.0015, 0.015, 0.15, 1.4]}}, "fermi_level_above_the_conduction_band_bottom_eV": {"300 K": [-0.13, -0.07, 0.0, 0.15], "600 K": [-0.3, -0.18, -0.05, 0.14], "900 K": [-0.48, -0.3, -0.12, 0.12]}, "conductivity_mass_in_electron_masses": {"300 K": [0.82, 0.82, 0.82, 0.88], "600 K": [0.85, 0.85, 0.85, 0.91], "900 K": [0.89, 0.89, 0.89, 0.95]}, "seebeck_mass_in_electron_masses": {"300 K": [2.5, 2.5, 2.3, 1.7], "600 K": [2.0, 2.0, 2.0, 1.8], "900 K": [1.9, 1.9, 1.9, 1.8]}, "highest_power_factor_over_relaxation_time_1e10_W_per_m_K2_s": {"300 K": 17, "600 K": 35, "900 K": 57}, "doping_at_that_power_factor_per_cm3": {"300 K": 2e+20, "600 K": 4e+20, "900 K": 8e+20}, "seebeck_coefficient_at_that_power_factor_microvolt_per_K": {"300 K": -166, "600 K": -162, "900 K": -157}, "gap_of_these_bands_eV": 3.77}, "ground_state": {"method": "r²SCAN", "program": "dft", "energy_above_hull_meV_per_atom": 4, "magnetic_order": "none"}, "notes_on_the_results": {"notes": ["The bands have a gap of 3.77 eV, against a gap of 3.77 eV without spin–orbit coupling.", "Within 0.3 eV of their bottom, the conduction bands have minima at the zone-boundary point k = (0.5, 0, 0.5) (2 valleys) and at the zone-boundary point k = (0.5, 0.5, 0) (2 valleys, 0.20 eV higher). Here k is in the reciprocal axes of the conventional cell. Valleys with a barrier of under 15 meV between them count as one.", "The values without an axis are for grains of all orientations side by side. It can conduct under 5% as well along c as it does at best, so the coefficient there is of little use."]}, "run_times": {"this_property": ["r²SCAN+SOC single point with band energies, 3 runs (7 atoms, 75 k-points): from 5 s (bands at 30 k-points) to 7 s (bands at 102 k-points) on 16 vCPUs (AMD EPYC), summing to 18 s.", "BoltzTraP2, band interpolation and Boltzmann transport (7 atoms, 6 bands, 175 irreducible k-points): 5 s on 4 vCPUs (AMD EPYC).", "BoltzTraP2, band interpolation and search for valleys (7 atoms, 6 bands, 175 irreducible k-points): 2 s on 4 vCPUs (AMD EPYC).", "Together these used 5.3 vCPU-minutes."]}}